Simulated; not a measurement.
{"formula": "Co2Fe3Cr(PO4)6", "space_group": "R3", "property": "relaxed structure and formation energy", "method": {"name": "r²SCAN+U (U = 2.3 eV on Co, 2.5 eV on Fe and 1 eV on Cr)", "program": "dft", "known_error": "On oxides and halides with a U in our tests, it missed measured formation enthalpies by 0.03 eV per atom and volumes by 1% on average. Its competing phases and elements may have used any of our builds. Put on one zero, their energies agreed within 0.13 meV per atom in nine of ten, but about one magnetic run in fifty ended in another state."}, "notes": ["A learned potential took the relaxation's first steps, and DFT finished it. No distortion of lower symmetry was looked for, except any that an order of spins or orbitals brings, so the crystal may be unstable against one.", "The hull is built from a list of measured and predicted phases of these elements, in the same method. Most of those were relaxed by a learned potential and then loosely by DFT, which in a few left the potential's cell as it was.", "The energies of the metals with a U, and of O₂, F₂ and Cl₂, each have a shift that is fitted to measured formation enthalpies.", "A label such as Co1 counts that element's sites, in the structure's order.", "The formation energy is relative to Co's fitted energy, Fe's fitted energy, Cr's fitted energy, black P (measured enthalpies usually start from red P or else from white P, which lies higher) and O₂'s fitted energy.", "In our tests on oxides, the gap in r²SCAN with a U missed measured ones by 0.5 eV on average, and was about as often too wide as too narrow.", "r²SCAN+U can choose the wrong magnetic order, or give one to a crystal that really has none."], "caution": "Some of these results are doubtful; see the notes after them.", "values": {"formation_energy_eV_per_atom": -2.126, "energy_above_hull_meV_per_atom": 41, "band_gap_eV": 0.22, "gap_is_direct": false, "least_direct_gap_eV": 0.26, "density_g_per_cm3": 3.51, "volume_Å3_per_atom": 11.91, "magnetic_order": "ferrimagnetic", "kind_of_order_is_decided_in_this_method": true, "net_moment_μB_per_formula_unit": 6.0, "dimensions_of_bonding": 3, "is_polar": true, "nearest_neighbours_Å": {"P–O": 1.5, "Cr–O": 1.84, "Fe–O": 1.91, "Co–O": 2.11}, "neighbours": {"Co1": "6 O (3 at 2.15 and 3 at 2.16 Å)", "Co2": "6 O (3 at 2.11 and 3 at 2.12 Å) [CoO₆ octahedron, angles 76 to 106°]", "Fe1 and Fe3": "6 O at 1.91 to 2.06 Å [FeO₆ octahedron, angles 79 to 100°]", "Fe2": "6 O (3 at 1.93 and 3 at 2.10 Å) [FeO₆ octahedron, angles 76 to 100°]", "Cr": "6 O (3 at 1.84 and 3 at 1.94 Å) [CrO₆ octahedron, angles 79 to 97°]", "P1 and P2": "4 O at 1.50 to 1.57 Å", "O1, O5 and O6": "1 P at 1.50 to 1.52 Å and 1 Fe at 1.91 to 1.93 Å (P–O–Fe 151 to 152°)", "O2": "1 P at 1.56 Å and 1 Cr at 1.84 Å (P–O–Cr 155°)", "O3": "1 P at 1.57 Å, 1 Cr at 1.94 Å and 1 Co at 2.16 Å", "O4, O7 and O8": "1 P at 1.54 Å, 1 Fe at 2.06 to 2.10 Å and 1 Co at 2.11 to 2.15 Å"}, "shortest_distances_of_other_pairs_Å": {"Co–Fe": 2.9, "Co–Cr": 2.94}, "lowest_mixture_of_other_formulas": [{"formula": "Co3Fe4(PO4)6", "space_group": "P-1", "share_of_atoms": 0.685, "formation_energy_eV_per_atom": -2.156, "structure_is_from": "the Materials Project"}, {"formula": "Cr2P4O13", "space_group": "P2_1/c", "share_of_atoms": 0.132, "formation_energy_eV_per_atom": -2.445, "structure_is_from": "the Materials Project"}, {"formula": "CrPO4", "space_group": "Imma", "share_of_atoms": 0.083, "formation_energy_eV_per_atom": -2.47, "structure_is_from": "the Materials Project"}, {"formula": "Fe4(P2O7)3", "space_group": "P2_1/c", "share_of_atoms": 0.072, "formation_energy_eV_per_atom": -2.243, "structure_is_from": "the Materials Project"}, {"formula": "O2", "share_of_atoms": 0.028}], "energy_above_that_mixture_meV_per_atom": 41}, "structure": {"cell": {"a": 8.524, "c": 20.438}, "sites": [["Co", "3a", 0, 0, -0.0011], ["Co", "3a", 0, 0, 0.4995], ["Fe", "3a", 0, 0, 0.1422], ["Fe", "3a", 0, 0, 0.3543], ["Fe", "3a", 0, 0, 0.6417], ["Cr", "3a", 0, 0, 0.8551], ["P", "9b", 0.0393, 0.6698, 0.914], ["P", "9b", 0.0411, 0.3726, 0.4147], ["O", "9b", -0.0081, 0.7964, 0.3097], ["O", "9b", 0.0083, 0.1903, 0.81], ["O", "9b", 0.0106, 0.8377, 0.9194], ["O", "9b", 0.0246, 0.1867, 0.4265], ["O", "9b", 0.1444, 0.6827, 0.8529], ["O", "9b", 0.1459, 0.4643, 0.3539], ["O", "9b", 0.1649, 0.6816, 0.2396], ["O", "9b", 0.1662, 0.4811, 0.7405]], "relaxed_in": "r²SCAN+U (U = 2.3 eV on Co, 2.5 eV on Fe and 1 eV on Cr)", "before_relaxation": {"source": "a calculated one from the Materials Project", "space_group": "R3", "cell": {"a": 8.645, "c": 20.321}, "sites": [["Co", "3a", 0, 0, 0], ["Co", "3a", 0, 0, 0.498], ["Fe", "3a", 0, 0, 0.1432], ["Fe", "3a", 0, 0, 0.3529], ["Fe", "3a", 0, 0, 0.6428], ["Cr", "3a", 0, 0, 0.8566], ["P", "9b", 0.036, 0.6671, 0.914], ["P", "9b", 0.0391, 0.3717, 0.4154], ["O", "9b", 0.0074, 0.8039, 0.3097], ["O", "9b", 0.0085, 0.1992, 0.8103], ["O", "9b", 0.0111, 0.8341, 0.924], ["O", "9b", 0.0132, 0.1801, 0.4261], ["O", "9b", 0.1404, 0.6781, 0.8524], ["O", "9b", 0.1416, 0.4637, 0.3532], ["O", "9b", 0.1651, 0.6765, 0.2371], ["O", "9b", 0.1655, 0.4859, 0.7382]]}}, "notes_on_the_results": {"notes": ["Through its 6 O, Co1 shares faces with 1 Fe and 1 Cr, and corners with 6 P. Through its 6 O, Co2 shares faces with 2 Fe, and corners with 6 P. Through its 6 O, each Fe shares a face with 1 Co, and corners with 6 P. Through its 6 O, Cr shares a face with 1 Co, and corners with 6 P. Through its 4 O, each P shares corners with 2 Co, 3 Fe and 1 Cr.", "No other structure of this formula was found to lie lower.", "Occupations of the d shells' natural orbitals, out of 1 for each spin, with U = 2.3 eV on Co and 1 eV on Cr and 2.5 eV on Fe: Co1, majority 1.00 × 3, 0.99 × 2 and minority 1.00, 0.99, 0.09 × 2, 0.02; Co2, majority 1.00 × 3, 0.99 × 2 and minority 0.99, 0.94, 0.10 × 2, 0.03; Fe1, majority 1.00, 0.99 × 4 and minority 0.22 × 2, 0.10 × 2, 0.07; Fe2, majority 1.00, 0.99 × 4 and minority 0.21 × 2, 0.11, 0.10, 0.07. Other sites are left out.", "The electrons with a U may settle in several states, and this is the lowest that a search found in this cell. The orbitals with a U have less symmetry than the starting structure, and the atoms were free to follow.", "The band gap is indirect, from the zone-boundary point k = (0, 0.5, 1) to Γ. Both edges of the gap belong to the majority spin. The least direct gap within one spin lies at the zone-boundary point k = (0.5, 0, 0.5). Here k is in the reciprocal axes of the conventional cell."]}, "run_times": {"relaxation_and_ground_state": ["The learned potential PET-OMat, first guess at the structure, which DFT may not use (36 atoms): 16 s on 4 vCPUs (AMD EPYC).", "r²SCAN+U single point, 3 runs (36 atoms, 3×3×3 k-mesh, spin-polarised): 45 s to 6.6 min each on 16 vCPUs (AMD EPYC), summing to 13 min.", "r²SCAN+U search for the lowest filling of the orbitals, 3 runs (36 atoms, spin-polarised, light settings): from 2.1 min to 34 min (both of those: 8 k-points) on 4 vCPUs (AMD EPYC), summing to 69 min.", "r²SCAN+U single point, 72 runs: from 23 s (36 atoms, 48 k-points, light settings) to 4.8 min (36 atoms, 192 k-points, spin-polarised) on 16 vCPUs (AMD EPYC), summing to 89 min.", "r²SCAN+U relaxation, 15 runs (spin-polarised): from 2.5 min (36 atoms, 50 k-points, 8 steps) to 9.0 min (72 atoms, 72 k-points, 2 steps) on 16 vCPUs (AMD EPYC), summing to 73 min.", "r²SCAN+U single point with band energies, 2 runs (36 atoms, 144 k-points, spin-polarised): 2.7 min (bands at 54 k-points) and 4.9 min (bands at 231 k-points) on 16 vCPUs (AMD EPYC).", "Together these used 53 vCPU-hours."]}}